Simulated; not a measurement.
{"formula": "Cs2TiPo3", "space_group": "Cmcm", "property": "relaxed structure and formation energy", "method": {"name": "r²SCAN+rVV10", "program": "our DFT code", "known_error": "On compounds with a large volume per atom in our tests, it missed measured formation enthalpies by 0.06 eV per atom and volumes by 1.7% on average."}, "notes": ["A learned potential took the relaxation's first steps, and DFT finished it. No distortion of lower symmetry was looked for, except any that an order of spins or orbitals brings, so the crystal may be unstable against one.", "The values with spin–orbit coupling rest on a further run, with no atom moved. All the others leave it out. In our tests on six compounds, our DFT code and VASP differed by 0.01 eV per atom on average in the coupling's effect on the formation energy.", "The hull is built from a list of measured and predicted phases of these elements, in the same method. Most of those were relaxed by a learned potential and then loosely by DFT, which in a few left the potential's cell as it was.", "In our tests the cohesive energies of 22 transition metals missed by 0.4 eV per atom on average, and a compound carries its elements' errors in proportion.", "Without spin–orbit coupling, which lowers free atoms of Tl, Pb, Bi and Po, the cohesive energy is too high.", "The density takes Po's mass number as 209.", "A label such as Po1 counts that element's sites, in the structure's order.", "Our list of phases has no other structure of this formula, so none was compared.", "Nearly all the compounds of Po from which the hull is built are copies of like elements' compounds, so a missing competing phase is likelier than usual.", "Polonium has no stable isotope, so this crystal is radioactive.", "Its two gaps alone don't show whether spin–orbit coupling has inverted the bands.", "Without spin–orbit coupling, the gap in r²SCAN+rVV10 of a compound of Pb, Bi or Po can be far wider than the real one, as it is in PbTe and Bi₂Te₃.", "With spin–orbit coupling a gap in r²SCAN+rVV10 is usually too narrow, unless the bands are inverted, so it needn't be nearer the real one than the gap without."], "caution": "Some of these results are doubtful; see the notes after them.", "structure": {"cell": {"a": 13.617, "b": 10.356, "c": 7.533}, "sites": [["Cs", "8g", 0.1486, 0.171, 0.25], ["Ti", "4c", 0, 0.582, 0.25], ["Po", "4c", 0, 0.8394, 0.25], ["Po", "8e", 0.3582, 0, 0]], "relaxed_in": "r²SCAN+rVV10", "before_relaxation": {"source": "a guess, made by putting other elements into another crystal's structure, with its cell estimated from like compounds, by learned potentials and a fit to DFT's volumes", "space_group": "Cmcm", "cell": {"a": 14.284, "b": 10.376, "c": 7.479}, "sites": [["Cs", "8g", 0.151, 0.1637, 0.25], ["Ti", "4c", 0, 0.5831, 0.25], ["Po", "4c", 0, 0.8394, 0.25], ["Po", "8e", 0.3631, 0, 0]]}}, "values": {"formation_energy_eV_per_atom": -0.906, "energy_above_hull_meV_per_atom": 0, "cohesive_energy_eV_per_atom": 3.21, "band_gap_eV": 0.47, "gap_is_direct": true, "least_direct_gap_eV": 0.47, "density_g_per_cm3": 5.88, "volume_Å3_per_atom": 44.26, "magnetic_order": "none", "formation_energy_with_spin_orbit_eV_per_atom": -0.83, "band_gap_with_spin_orbit_eV": 0.26, "least_direct_gap_with_spin_orbit_eV": 0.26, "dimensions_of_bonding": 3, "is_polar": false, "nearest_neighbours_Å": {"Ti–Po": 2.67, "Cs–Po": 3.85}, "neighbours": {"Cs": "7 Po at 3.85 to 4.28 Å and 1 Cs at 4.05 Å", "Ti": "5 Po (1 at 2.67 and 4 at 2.83 Å) [square pyramid]", "Po1": "1 Ti at 2.67 Å and 6 Cs (2 at 3.99 and 4 at 4.28 Å)", "Po2": "2 Ti at 2.83 Å (94° apart), 3 Po (2 at 3.77 and 1 at 3.86 Å) and 4 Cs (2 at 3.85 and 2 at 3.89 Å)"}, "lowest_mixture_of_other_formulas": [{"formula": "Cs5Ti2Po6", "space_group": "C2/c", "share_of_atoms": 0.722, "formation_energy_eV_per_atom": -0.942, "structure_is_by_analogy": true}, {"formula": "CsTiPo3", "space_group": "P6_3/mmc", "share_of_atoms": 0.278, "formation_energy_eV_per_atom": -0.726, "structure_is_by_analogy": true}], "energy_above_that_mixture_meV_per_atom": -24}, "notes_on_the_results": {"notes": ["With a gap as narrow as this crystal's, r²SCAN+rVV10 can put the wrong valley lowest, as it does in Ge.", "The formation energy is relative to bcc Cs, ω-Ti (lower in r²SCAN+rVV10 than its usual form) and simple cubic Po.", "The relaxed crystal is itself among the listed phases, one built by analogy with a form of Cs₂TiS₃.", "No moments survive from a start with parallel spins.", "The band gap is direct, at the zone-boundary point k = (1, 0, 0). Here k is in the reciprocal axes of the conventional cell."]}, "run_times": {"relaxation_and_ground_state": ["The learned potential PET-MAD, first guess at the structure, which DFT may not use (12 atoms): 9 s on 4 vCPUs (AMD EPYC).", "Our DFT code, r²SCAN+rVV10 single point, 2 runs (12 atoms): 50 s (24 k-points) and 2.4 min (3×3×3 k-mesh, spin-polarised) on 4 vCPUs (Intel Xeon).", "Our DFT code, r²SCAN+rVV10 single point (12 atoms, 128 k-points): 31 s on 16 vCPUs (Intel Xeon).", "Our DFT code, r²SCAN+rVV10 relaxation, 2 runs (12 atoms): 53 s (105 k-points, 2 steps) and 4.4 min (36 k-points, 22 steps) on 16 vCPUs (Intel Xeon).", "Our DFT code, r²SCAN+rVV10 single point with band energies (12 atoms, 48 k-points, bands at 72 k-points): 38 s on 16 vCPUs (Intel Xeon).", "Our DFT code, r²SCAN+rVV10 single point with band energies (12 atoms, 48 k-points, bands at 8 k-points): 69 s on 4 vCPUs (Intel Xeon).", "Our DFT code, r²SCAN+rVV10+SOC single point with band energies, 2 runs (12 atoms, 24 k-points): 3.0 min (bands at 10 k-points) and 13 min (with a search for the band edges over many further k-points) on 16 vCPUs (Intel Xeon).", "Together these used 6.2 vCPU-hours."]}}